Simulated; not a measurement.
{"series": "adsorption of a growth species, as the crystal changes (reaction: GaCl(g) → GaCl*; face: (0001); cover: H; with one top atom in four uncovered)", "what_changes": "the crystal", "about": "These values are gathered from the members' own records, and the series may have further members that aren't given here. A pair of members is compared in the methods that have both. The methods disagree on it if two put it in opposite orders, each by more than any stated margin, and it's otherwise too close to tell if one is within that margin. Signs are counted likewise. A percentage is null where the mean size is within the margin. Agreement between methods doesn't show that they're right.", "quantities": [{"quantity": "the adsorption energy, in eV", "methods_and_checks": ["Plane-wave PAW DFT on slabs in the DFT code, with no zero-point terms. A learned potential proposed the structures, r²SCAN+rVV10 converged them, and any other method is a single point on those. This sort of step hasn't been checked against measurements. Where 17 of our saddles' energies from the gas were set against experiments, mostly for small molecules on silicon and metals, r²SCAN+rVV10 was off by 0.38 eV on average (70% of their mean size), and too low in 16. On the same structures the error was 0.30 eV (55%) in rev-vdW-DF2, 0.28 eV (51%) in RPBE. RPBE has no dispersion term, so can put a state that dispersion binds, as it does a large adsorbed molecule, far too high. The methods' agreement is therefore also counted without it."], "members": [{"member": "AlN", "r²SCAN+rVV10": -1.89, "HSE06-D3(BJ)": -1.97, "rev-vdW-DF2": -1.47, "RPBE": -1.02, "ωB97M-V": -1.59}, {"member": "GaN", "r²SCAN+rVV10": -1.85, "HSE06-D3(BJ)": -1.99, "rev-vdW-DF2": -1.6, "RPBE": -0.88, "ωB97M-V": -1.72}, {"member": "InN", "r²SCAN+rVV10": -1.82, "HSE06-D3(BJ)": -1.92, "rev-vdW-DF2": -1.55, "RPBE": -0.93, "ωB97M-V": -1.62}], "agreement": {"margin": 0.03, "all methods but RPBE": {"on_each_member's_sign": {"agree": 3, "disagree": 0}, "on_each_pair's_order": {"agree": 0, "disagree": 2, "too_close_to_tell": 1}}, "all methods": {"on_each_member's_sign": {"agree": 3, "disagree": 0}, "on_each_pair's_order": {"agree": 0, "disagree": 3}}, "HSE06-D3(BJ) against r²SCAN+rVV10": {"on_each_member's_sign": {"agree": 3, "disagree": 0}, "on_each_pair's_order": {"agree": 1, "disagree": 0, "too_close_to_tell": 2}, "mean_difference": -0.107, "mean_absolute_difference_as_percent_of_the_mean_size": 5.8, "mean_absolute_difference_in_changes_between_members_as_percent_of_their_mean_size": 85.7}, "rev-vdW-DF2 against r²SCAN+rVV10": {"on_each_member's_sign": {"agree": 3, "disagree": 0}, "on_each_pair's_order": {"agree": 0, "disagree": 2, "too_close_to_tell": 1}, "mean_difference": 0.313, "mean_absolute_difference_as_percent_of_the_mean_size": 16.9, "mean_absolute_difference_in_changes_between_members_as_percent_of_their_mean_size": 242.9}, "ωB97M-V against r²SCAN+rVV10": {"on_each_member's_sign": {"agree": 3, "disagree": 0}, "on_each_pair's_order": {"agree": 0, "disagree": 1, "too_close_to_tell": 2}, "mean_difference": 0.21, "mean_absolute_difference_as_percent_of_the_mean_size": 11.3, "mean_absolute_difference_in_changes_between_members_as_percent_of_their_mean_size": 242.9}, "RPBE against r²SCAN+rVV10": {"on_each_member's_sign": {"agree": 3, "disagree": 0}, "on_each_pair's_order": {"agree": 2, "disagree": 0, "too_close_to_tell": 1}, "mean_difference": 0.91, "mean_absolute_difference_as_percent_of_the_mean_size": 49.1, "mean_absolute_difference_in_changes_between_members_as_percent_of_their_mean_size": 142.9}}}]}